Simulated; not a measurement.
{"step": "Al(CH3CH(CH2)CH3)2* + ZrBr4* → Al(CH3CH(CH2)CH3)2Br* + ZrBr3*", "abbreviations": {"CH3CH(CH2)CH3": "isobutyl, C4H9"}, "face": "D0₂₃-ZrAl₃(110)", "about": "Part of a network of reactions for the thermal atomic layer deposition of ZrAl3 on itself. The slab was cut from the crystal at rev-vdW-DF2's lattice (a = 4.007, c = 17.296 Å), and is 8.6 Å thick, with its lowest 57% of atoms held and Al outermost. In rev-vdW-DF2 it had the lowest surface energy of 26 endings of 5 low-index faces that aren't polar, each in its smallest cell, at chemical potentials midway between those of the film's equilibria with its two neighbouring solids. In rev-vdW-DF2's tests of this slab with Cl, CO and an adatom, a finer k-mesh than the energies' moved an energy of adsorption by up to 0.03 eV (1.9%), a wider cell (where the site was the same) by 0.01 eV (0.7%), and more held layers by 0.05 eV (3.6%), where the percentages are of those energies' mean size. The film is taken to be this form of the crystal, though it may grow in another, or be amorphous.", "method": "Plane-wave PAW DFT in our DFT code. rev-vdW-DF2 made the structures and vibrations, from starts that learned potentials proposed, and r²SCAN+rVV10, optB88-vdW and RPBE are single points on those structures. optB88-vdW is close kin to rev-vdW-DF2, so their agreement shows little, and RPBE has no dispersion, so it binds large fragments too weakly. A star marks what is adsorbed. Each fragment is alone in its cell on a clean face, where a film that grows is crowded and rough. Energies are electronic, with no zero-point energy unless they say so. The slab is Al110Zr30, with its lowest 80 atoms held, in a cell of 2.45 nm² by 27.5 Å, with a dipole correction. Its k-mesh is 2×2 shifted for structures and 2×2 shifted for energies, which are extrapolated from a Gaussian smearing of 0.2 eV. Each energy had a search for lower electronic states. rev-vdW-DF2's also tested for a magnet, and the other methods have spin only where it found one. Wavenumbers are with the slab held still, so by the reduced mass the stretch of a bond to one of its atoms is too low, by up to about half where that atom is much the lighter. Reactants and products are each at their lowest found, and apart, from runs that aren't among those timed here. For a metal complex that any cycle doses, a whole silane, H2, O2, O3 and N2O, that is only among the forms in which it lands from the gas. Atoms count as bonded within 1.22 times the sum of their covalent radii plus 0.1 Å, and hollows of different stacking aren't told apart.", "search": "The learned potential PET-MAD began 18 scans and 40 guesses with the bonds half made, and refined the lowest, which it also tried at 24 other places. Another learned potential climbed from 32 copies of the lowest tops. DFT tried 3 of the lowest paths, and a lower one may exist. Moves between sites and conformers are taken to be faster than the step. One calculator jumped between all these structures, which is the likely cause of any warning on its trajectory's energy.", "known_errors": ["Against 15 barriers of small molecules on Ru, Rh, Ir and NiAl, derived from measurements (three are those of functionals that match molecular beams, one of them RPBE), the mean absolute error was 0.41 eV (46% of the mean size) in rev-vdW-DF2, 0.50 (55%) in r²SCAN+rVV10, 0.35 (39%) in optB88-vdW and 0.16 (18%) in RPBE. On average rev-vdW-DF2 put the 7 from the gas 0.56 eV (77%) too low, the 5 splittings on the surface 0.29 eV (31%) too low and the 3 recombinations 0.28 eV (22%) too high. In rev-vdW-DF2, 29 differences between them of over 0.2 eV (0.87 on average) were 58% off, and 86% had the right sign. So rev-vdW-DF2 missed our pass mark (0.2 eV and 25%, with differences under 50% off and 85% right in sign). RPBE met it. Trends between faces are barely tested. No measured case had a halogen, a precursor or a large ligand, or was on Mo or a silicide.", "In all 26 whole reactions that were checked against tabulated enthalpies (of metal halides, carbonyls and RuO₄), all four methods put the way from the gaseous precursor to the film too far uphill, by a mean 1.6 to 1.9 eV a molecule (47% to 57% of the mean size). Their spread doesn't show this error, and how it's shared among the steps is unknown.", "A random 162 steps were searched again on PET-MAD alone, about three times as hard and from another seed. In rev-vdW-DF2 its top was over 0.1 eV lower (about 14% of a typical barrier) in 24, and that much higher in 11. Only 10 of the lower ones were converged saddles that lead to the products, and those were at most 0.5 eV lower.", "As a test of the program alone, VASP made r²SCAN+rVV10 single points on the same structures for 1099 steps of smaller fragments without spin. Its barriers differed from our DFT code's by a mean 0.004 eV (0.6% of their mean size), and by at most 0.03."], "outcome": "The top is a saddle that was converged on DFT's forces, with a negative curvature along its mode. DFT relaxations from its two sides gave the structures before and after it. Those could stop at 0.05 eV/Å, so either may be a shelf and no true minimum.", "reaction_energy_eV": {"rev-vdW-DF2": 0.47, "r²SCAN+rVV10": 0.52, "optB88-vdW": 0.45, "RPBE": 0.46, "range": "0.07 eV, 15% of their mean size (0.07 eV without RPBE)", "signs": "agree"}, "in_rev-vdW-DF2": {"apart": {"Al(CH3CH(CH2)CH3)2*": "Al to 3 Al and 1 Zr; C to 1 Al", "ZrBr4*": "Zr to 4 Al and 1 Zr; Br to 1 Al (×4)", "Al(CH3CH(CH2)CH3)2Br*": "Al to 3 Al and 1 Zr; Br to 1 Al; C to 1 Al", "ZrBr3*": "Zr to 4 Al and 1 Zr; Br to 1 Al (×3)"}, "along_the_path": {"before": {"eV_against_the_top_on_the_structures_mesh": -0.52, "parting_Zr28–Br29_Å": 2.73, "forming_Al1–Br29_Å": 4.77, "bonded": "Al to 3 Al and 1 Zr; C to 1 Al; Zr to 5 Al; Br to 1 Al (×4)"}, "top": {"eV_against_the_top_on_the_structures_mesh": 0.0, "parting_Zr28–Br29_Å": 3.76, "forming_Al1–Br29_Å": 3.51, "bonded": "Al to 3 Al and 1 Zr; C to 1 Al; Zr to 5 Al; Br to 1 Al (×4)"}, "after": {"eV_against_the_top_on_the_structures_mesh": -0.31, "parting_Zr28–Br29_Å": 4.76, "forming_Al1–Br29_Å": 2.52, "bonded": "Al to 4 Al and 1 Zr; C to 1 Al; Zr to 5 Al; Br to 1 Al (×3)"}}, "at_the_top": {"bonds_to_the_slab_Å": {"Al1–Al(s)": [2.66, 2.96, 3.04], "Al1–Zr(s)": [2.8], "C2–Al(s)": [2.14], "Zr28–Al(s)": [2.86, 2.87, 2.99, 3.1, 3.26], "Br29–Al(s)": [2.53], "Br30–Al(s)": [2.95], "Br31–Al(s)": [2.6], "Br32–Al(s)": [2.58]}, "own_bonds_Å": {"Al1–C2": 2.4, "C2–C5": 1.54, "C5–C7": 1.53, "C5–C11": 1.53, "Al1–C15": 2.0, "C15–C18": 1.53, "C18–C20": 1.53, "C18–C24": 1.53, "Zr28–Br30": 2.58, "Zr28–Br31": 2.72, "Zr28–Br32": 2.72}, "bader_charge_e": -1.95, "bader_charges_e": {"Al1": 0.98, "C2": -0.82, "C5": 0.08, "C7": 0.01, "C11": 0.02, "C15": -0.66, "C18": 0.07, "C20": 0.02, "C24": 0.03, "Zr28": 1.42, "Br29": -0.75, "Br30": -0.61, "Br31": -0.72, "Br32": -0.7}, "work_function_eV": {"clean": 4.21, "with_it": 4.27}, "d_band_centre_of_the_bonded_atoms_when_clean_eV": 1.24, "largest_move_of_a_slab_atom_Å": 0.26, "wavenumbers_cm-1": "51i 23 33 34 36 43 44 54 59 63 68 77 80 83 86 87 99 102 118 122 128 151 158 173 176 192 216 232 242 244 257 277 296 355 361 377 389 438 492 553 578 623 795 808 885 894 925 939 942 949 978 1015 1041 1051 1115 1148 1152 1161 1171 1181 1251 1261 1283 1293 1345 1346 1358 1364 1368 1391 1424 1425 1430 1436 1444 1446 1449 1450 2494 2772 2861 2902 2908 2913 2917 2924 2931 2964 2974 2976 2989 2993 2998 2999 3001 3006", "structure_Å": "Al1 0.00 0.00 1.28; C2 -1.98 -1.13 2.04; H3 -1.17 -1.20 2.78; H4 -2.24 -2.20 1.92; C5 -3.17 -0.40 2.69; H6 -4.02 -0.43 1.97; C7 -2.88 1.06 3.01; H8 -2.50 1.60 2.13; H9 -3.80 1.58 3.34; H10 -2.14 1.15 3.82; C11 -3.66 -1.15 3.94; H12 -4.55 -0.67 4.37; H13 -2.87 -1.17 4.71; H14 -3.92 -2.20 3.70; C15 0.74 0.43 3.09; H16 0.03 1.09 3.61; H17 0.73 -0.53 3.64; C18 2.14 1.05 3.11; H19 2.60 0.95 2.07; C20 2.12 2.54 3.42; H21 1.44 3.08 2.74; H22 3.12 2.99 3.33; H23 1.76 2.70 4.45; C24 3.12 0.29 4.01; H25 4.13 0.71 3.95; H26 2.79 0.35 5.06; H27 3.17 -0.78 3.74; Zr28 2.76 -6.54 1.46; Br29 1.42 -3.09 2.13; Br30 0.58 -6.79 2.81; Br31 5.11 -5.52 2.41; Br32 3.65 -8.84 2.61; Zr(s) 0.47 0.09 -1.48; Al(s) 0.34 2.64 -0.01; Al(s) 0.58 -2.59 -0.20; Al(s) -2.00 -1.08 -0.10; Al(s) 3.00 -6.66 -1.40; Al(s) 3.07 -9.20 0.13; Al(s) 0.60 -7.72 0.02; Al(s) 5.38 -5.48 -0.18; Al(s) 2.98 -4.02 -0.32"}}, "notes": ["Whatever has over nine atoms other than H is in a wider cell than the rest. Each energy is taken against its own cell's clean slab.", "Past the top further bonds part, to give Al(CH3CH(CH2)CH3)Br* + ZrBr3* + CH3CH(CH2)CH3*, so the path doesn't end at the equation's products, and any backward rate follows only from detailed balance."], "run_times": ["a search for a fragment's poses with the learned potential PET-MAD (167 atoms): 1,489 s on 16 vCPUs (AMD EPYC).", "a search for a step's saddles with the learned potential PET-MAD (172 atoms): 5,173 s on 16 vCPUs (AMD EPYC).", "rev-vdW-DF2 search for a saddle and its ends in our DFT code, with the learned potential PET-MAD choosing the steps (172 atoms): 16,918 s on 16 vCPUs (Intel Xeon).", "rev-vdW-DF2 relaxation of a slab in our DFT code (140 atoms): 65 s on 16 vCPUs (AMD EPYC).", "rev-vdW-DF2 single point on a slab in our DFT code, with a search for lower electronic states, 3 runs (140 to 172 atoms): 54 to 439 s each on 16 vCPUs (AMD EPYC).", "r²SCAN+rVV10 single point on a slab in our DFT code, with a search for lower electronic states, 2 runs (140 to 172 atoms): 145 to 318 s each on 16 vCPUs (AMD EPYC, Intel Xeon).", "optB88-vdW single point on a slab in our DFT code, with a search for lower electronic states, 2 runs (140 to 172 atoms): 87 to 122 s each on 16 vCPUs (Intel Xeon).", "RPBE single point on a slab in our DFT code, with a search for lower electronic states, 2 runs (140 to 172 atoms): 33 to 65 s each on 16 vCPUs (AMD EPYC, Intel Xeon).", "searches for saddles and their ends with a learned potential, and not DFT (172 atoms): 59 s on one shared H100.", "rev-vdW-DF2 force constants of an adsorbate by finite differences in our DFT code, 6 runs (172 atoms): 1,103 to 2,663 s each on 16 vCPUs (AMD EPYC, Intel Xeon)."]}